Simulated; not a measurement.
{"formula": "BeS", "space_group": "P6_3mc", "property": "band gap", "method": {"name": "HSE06, without phonons or spin–orbit coupling, but for the values that name the coupling", "program": "dft"}, "values": {"band_gap_eV": 4.65, "gap_type": "indirect", "valence_top_at": "Γ", "conduction_bottom_at": "K", "least_direct_gap_eV": 6.22, "least_direct_gap_at": "Γ", "band_gap_with_spin_orbit_eV": 4.62}, "measured": ["Measured on BeS (F-43m): band gap 5.5 eV."], "structure": {"cell": {"a": 3.434, "c": 5.661}, "sites": [["Be", "2b", "1/3", "2/3", 0], ["S", "2b", "1/3", "2/3", 0.374]], "relaxed_in": "r²SCAN", "starting_structure": "a calculated one from the Alexandria database"}, "ground_state": {"method": "r²SCAN", "program": "dft", "energy_above_hull_meV_per_atom": 8, "band_gap_eV": 4.09, "magnetic_order": "none"}, "notes_on_the_results": {"notes": ["The gap with spin–orbit coupling is HSE06's, less the 0.03 eV that the coupling takes from the gap in r²SCAN on this structure.", "The remaining notes are on the crystal's structure and ground state.", "The crystal lies 8 meV per atom above another structure of this formula, a measured one (COD 9008836) in space group F-43m."], "on_the_method": {"known_error": "In our tests on crystals other than halides to which it gave 4 to 6 eV, HSE06 missed 14 measured band gaps by 0.4 eV on average, nearly always too narrow, and 28 edges of absorption by as much, either way."}}, "run_times": {"this_property": ["HSE06 single point with band energies (4 atoms, 144 k-points, bands at 1 k-point): 7 s on 16 vCPUs (AMD EPYC).", "r²SCAN+SOC single point with band energies (4 atoms, 196 k-points, with a search for the band edges over many further k-points): 8 s on 4 vCPUs (AMD EPYC).", "Together these used 2.4 vCPU-minutes.", "Of these, the runs added for a study of the band edges with spin–orbit coupling (methods run: r²SCAN+SOC) used 32 vCPU-seconds.", "A calculation may also rest on runs that weren't added for it."]}}